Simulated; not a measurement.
{"property": "hyperfine couplings of a paramagnetic defect, as ESR and ENDOR would see them", "host": "crystalline InGaZnO₄, with Ga and Zn ordered in rows", "formula": "InGaZnO4", "defect": "Hf on a site of In next to a vacancy of Ga", "symbol": "Hf_In–v_Ga", "charge": -1, "spin_S": "1/2", "lies_on": "site 2 of In's 2 kinds (6 O at a mean 2.19 Å in the crystal)", "method": "Every coupling is calculated by DFT, and not measured, in the plane-wave PAW program VASP 6.6.1 (a patched build), with the tensors as in Szász, Hornos, Marsman and Gali (Phys. Rev. B 88, 075202). Each is under its method's name: the screened hybrid HSE06; DD-PBE0, an unscreened hybrid with a share of 1/ε∞ = 0.247 of exact exchange (with ε∞ from r²SCAN in our DFT code); the meta-GGA r²SCAN; or the GGA PBEsol. With less exact exchange a trapped carrier tends to spread further. The cell has 168 sites, on r²SCAN's lattice from our DFT code, with the Γ point alone, a cutoff of 405 eV and the PAW files Ga_d_GW, Hf_sv, In_d, O and Zn_GW. The starting structure and the spin came from an earlier search over sites, shapes and spins, in r²SCAN and HSE06 in our DFT code. HSE06 relaxed it at that spin, aiming at forces under 0.05 eV/Å. Each method was then made self-consistent at that one structure and spin, from HSE06's orbitals. The contact term includes VASP's perturbative term for the core's polarisation at O, which VASP finds with a GGA's potential in every method. It leaves out the frozen core's polarisation at Ga, Hf, In and Zn. No quadrupole coupling is given for Hf, as the field gradient there depends too much on the PAW file or on spin–orbit coupling. The calculation is scalar-relativistic, with no spin–orbit coupling, and so has no g shift and no orbital term. It has no vibrations either. Nuclear spins, moments and abundances are from EasySpin's table, after Stone (IAEA INDC(NDS)-0658 and 0650). For Zn the quadrupole moment is from Stone's later table (INDC(NDS)-0833).", "lab_check": "For nuclei other than transition-metal guests' own, the method passed its check against 73 measured couplings of 45 centres: HSE06's median error in a coupling's size was 7%, with 65 within 30%. DD-PBE0's was 7%, r²SCAN's 10% and PBEsol's 19%. HSE06's median error in 16 measured quadrupole couplings' sizes was 8%, and 58 of 71 centres had the point group of their source's model. Signs weren't checked, and many of the measured values were read from abstracts or from others' tables. Another 8 measured centres have no finished calculation.", "known_error": "In tests in HSE06 on a few centres, the largest coupling of the atom with the most spin changed by up to 7% in a cell twice as large (5 centres, in SiC, AlN, Si₃N₄ and HfO₂), by up to 3% with a higher cutoff and finer grids (9 centres), and by under 1% when relaxed further (10). In the first two of those tests, weaker couplings changed by up to 11% and 6%. All of those were at the Γ point. For five more centres in smaller cells of InGaZnO₄, In₂O₃ and ZnO, three of them at a mean-value point, the higher cutoff and finer grids changed none by over 4%. In narrower gaps the spin reaches further, and the errors are larger: for Se⁺ in Si, in PBEsol, 512 sites on a mesh changed the nearest Si's coupling by about 20%, and a weaker one by over a factor of two. Each PAW file was tested on a few small radicals or free ions, against all-electron X2C in PySCF in the same functional, with the coupling's operator by our own code. Each isotope below has VASP's error in a for the worst test with s-like spin, and for the worst with pure p or d spin, whose a comes from polarisation alone, where there was such a test. Those errors are percentages of the all-electron HSE06 value, and a positive one lies on the side away from zero. With p or d spin, much of r²SCAN's and PBEsol's difference from HSE06 in a is this error in the core's treatment, so b and the atoms' spins compare the functionals more fairly. The field gradients weren't tested in that way. Quadrupole couplings of B, Zn, Ga, Ge and In may be somewhat off. Searching 61 defects again, with three times the random moves, found a lower state at 7 of their 183 stable charges (4%).", "definitions": "Couplings are for H = S·A·I, with the state's whole spin S, and include the sign of the isotope's magnetic moment. The isotropic part a is the contact term. The axial part b is half of the dipolar principal value of largest size, so an axial tensor has a + 2b along its axis and a − b across it. At g = 2, 28.0 MHz splits a line by 1 mT. Vzz is the electric field gradient's principal value of largest size, and η is |Vxx − Vyy|/|Vzz|. In the methods other than HSE06, b and Vzz are from the principal values whose axes lie nearest to HSE06's. An atom's spin is the net spin, in electrons, of all the space that is nearer to it than to any other atom, so a vacancy's is shared among its neighbours. The parts by angular momentum are those within its PAW sphere, which misses much of a diffuse orbital and can take in some of a neighbour's. Places are in Å from the defect's middle. They and the axes are in the Cartesian frame of the primitive cell below. A small v is a vacancy.", "structure_in_HSE06": {"in_words": "One Hf lies 0.52 Å from a 6-fold site of In, with 7 O at 1.97 to 2.41 Å. A 5-fold site of Ga is empty, 3.17 Å from the Hf.", "atoms_as_element_x_y_z_spin": ["Hf -0.81 0.49 1.27 0.00", "O 0.83 -0.50 0.81 0.01", "O -2.54 -0.56 0.80 0.00", "O 2.61 0.55 -1.64 0.88", "O -0.81 2.53 0.73 0.00", "O -1.03 0.65 -0.89 0.00", "O 0.86 -2.68 -1.62 0.00", "O 0.67 1.39 2.70 0.00", "O -2.39 1.36 2.79 0.00", "O 0.84 -0.44 -3.68 0.01", "O -0.87 -1.35 2.84 0.00", "Zn 0.80 -2.39 -3.62 0.00"]}, "spin_on_all_atoms_by_element": {"HSE06": {"Ga": -0.01, "Hf": 0.0, "In": 0.0, "O": 0.99, "Zn": 0.01}, "DD-PBE0": {"Ga": -0.01, "Hf": 0.0, "In": 0.0, "O": 0.99, "Zn": 0.01}, "r²SCAN": {"Ga": -0.01, "Hf": 0.0, "In": 0.0, "O": 0.97, "Zn": 0.04}, "PBEsol": {"Ga": -0.01, "Hf": 0.0, "In": 0.0, "O": 0.93, "Zn": 0.07}}, "isotopes": {"¹⁷⁷Hf": {"I": "7/2", "γ/2π_MHz/T": 1.728, "Q_barn": 3.37, "natural_abundance_percent": 18.6, "tests_on_radicals": {"with pure d spin": "none", "with s-like spin": {"all_electron_a_in_HSE06_MHz": 511, "VASP's_error_percent": {"HSE06": 10, "r²SCAN": 10, "PBEsol": 12}}, "VASP's_error_in_b_in_HSE06_percent": -7}}, "¹⁷O": {"I": "5/2", "γ/2π_MHz/T": -5.774, "Q_barn": -0.0256, "natural_abundance_percent": 0.038, "tests_on_radicals": {"with s-like spin": {"all_electron_a_in_HSE06_MHz": -275, "VASP's_error_percent": {"HSE06": 3, "r²SCAN": 15, "PBEsol": 6}}, "with pure p spin": {"all_electron_a_in_HSE06_MHz": -58.8, "VASP's_error_percent": {"HSE06": 5, "r²SCAN": 69, "PBEsol": 19}}, "VASP's_error_in_b_in_HSE06_percent": 2}}, "⁶⁹Ga": {"I": "3/2", "γ/2π_MHz/T": 10.248, "Q_barn": 0.171, "natural_abundance_percent": 60.108, "tests_on_radicals": {"with s-like spin": {"all_electron_a_in_HSE06_MHz": 1783, "VASP's_error_percent": {"HSE06": -1, "r²SCAN": -3, "PBEsol": 0}}, "with pure p spin": {"all_electron_a_in_HSE06_MHz": -310, "VASP's_error_percent": {"HSE06": 22, "r²SCAN": 31, "PBEsol": 5}}, "VASP's_error_in_b_in_HSE06_percent": -2}}, "⁶⁷Zn": {"I": "5/2", "γ/2π_MHz/T": 2.669, "Q_barn": 0.122, "natural_abundance_percent": 4.1, "tests_on_radicals": {"with s-like spin": {"all_electron_a_in_HSE06_MHz": 577, "VASP's_error_percent": {"HSE06": -2, "r²SCAN": -1, "PBEsol": 0}}, "VASP's_error_in_b_in_HSE06_percent": 3}}, "¹¹⁵In": {"I": "9/2", "γ/2π_MHz/T": 9.386, "Q_barn": 0.77, "natural_abundance_percent": 95.71, "tests_on_radicals": {"with s-like spin": {"all_electron_a_in_HSE06_MHz": 3007, "VASP's_error_percent": {"HSE06": -3, "r²SCAN": 0, "PBEsol": 1}}, "with pure p spin": {"all_electron_a_in_HSE06_MHz": -489, "VASP's_error_percent": {"HSE06": -3, "r²SCAN": 2, "PBEsol": -2}}, "VASP's_error_in_b_in_HSE06_percent": 0}}}, "about_the_shells": "No symmetry was imposed on the runs. The approximate point group has those of the crystal's operations that keep the nearby atoms within 0.07 Å (0.2 Å in a flexible network, if its bonds match), and the main spins and their couplings within 15%, in HSE06 or on a mesh if one was run. Spins and tensors are averaged over it, since the supercell and its k-point often have less symmetry than the defect. Where they split like nuclei by more than that, the group found is too low. A shell is the nuclei of one element that lie about as far from the defect's middle and whose principal values match within about 5% of the largest, by symmetry or by chance. Its values are their mean, and its place, neighbours and axis are those of one of them. Only the defect's own atoms, those with the most spin and the most strongly coupled are given, and none that lies nearly as close to the defect's image in the next cell. The values are for one frozen structure, whose spin can be gathered on fewer atoms than ESR finds. A real centre that hops or tunnels between like distortions shows their average, and one on another of the host's sites may differ.", "approximate_point_group": "C1", "shells": [{"nucleus": "¹⁷⁷Hf", "count": 1, "role": "the defect's own", "place_Å": "-0.81 0.49 1.27", "from_the_nearest_atom_with_the_most_spin_Å": 4.5, "neighbours": "7 O at 1.97 to 2.41 Å", "spin_on_each_atom": {"HSE06": 0.0, "DD-PBE0": 0.0, "r²SCAN": 0.0, "PBEsol": 0.0}, "isotropic_a_MHz": {"HSE06": -0.26, "DD-PBE0": -0.26, "r²SCAN": -0.51, "PBEsol": -0.76}, "axial_b_MHz": {"HSE06": 0.05, "DD-PBE0": 0.05, "r²SCAN": 0.07, "PBEsol": 0.1}, "principal_values_in_HSE06_MHz": [-0.34, -0.27, -0.15], "axis_of_b_in_HSE06": "0.72 -0.66 -0.21"}, {"nucleus": "¹⁷O", "count": 1, "role": "the one with the most spin in HSE06", "place_Å": "2.61 0.55 -1.64", "neighbours": "2 Zn at 1.96 Å and 1 Ga at 2.17 Å", "spin_on_each_atom": {"HSE06": 0.885, "DD-PBE0": 0.885, "r²SCAN": 0.779, "PBEsol": 0.564}, "spin_in_its_sphere_in_HSE06": {"s": 0.013, "p": 0.699}, "isotropic_a_MHz": {"HSE06": -51.1, "DD-PBE0": -51.0, "r²SCAN": -96.0, "PBEsol": -21.4}, "core's_part_of_a_in_HSE06_MHz": 111, "axial_b_MHz": {"HSE06": -129, "DD-PBE0": -129, "r²SCAN": -115, "PBEsol": -81.2}, "principal_values_in_HSE06_MHz": [-309, 78.2, 77.9], "axis_of_b_in_HSE06": "0.75 0.45 -0.49", "quadrupole_coupling_eQVzz/h_MHz": {"HSE06": -14.4, "DD-PBE0": -14.5, "r²SCAN": -12.2, "PBEsol": -7.3}, "η_in_HSE06": 0.1}, {"nucleus": "⁶⁹Ga", "count": 1, "place_Å": "2.41 0.43 -3.80", "from_the_nearest_atom_with_the_most_spin_Å": 2.17, "neighbours": "5 O at 1.80 to 2.17 Å", "spin_on_each_atom": {"HSE06": -0.005, "DD-PBE0": -0.005, "r²SCAN": -0.007, "PBEsol": -0.006}, "spin_in_its_sphere_in_HSE06": {"s": -0.003, "p": -0.005}, "isotropic_a_MHz": {"HSE06": -46.2, "DD-PBE0": -45.9, "r²SCAN": -44.2, "PBEsol": -42.5}, "axial_b_MHz": {"HSE06": -0.84, "DD-PBE0": -0.84, "r²SCAN": -1.05, "PBEsol": -0.94}, "principal_values_in_HSE06_MHz": [-47.9, -45.7, -45.0], "axis_of_b_in_HSE06": "0.82 0.49 0.30", "quadrupole_coupling_eQVzz/h_MHz": {"HSE06": -21.1, "DD-PBE0": -21.2, "r²SCAN": -18.7, "PBEsol": -15.7}, "η_in_HSE06": 0.33}, {"nucleus": "⁶⁷Zn", "count": 1, "place_Å": "2.44 2.44 -1.12", "from_the_nearest_atom_with_the_most_spin_Å": 1.96, "neighbours": "4 O at 1.95 to 2.00 Å", "spin_on_each_atom": {"HSE06": 0.008, "DD-PBE0": 0.008, "r²SCAN": 0.017, "PBEsol": 0.022}, "spin_in_its_sphere_in_HSE06": {"s": -0.004, "p": -0.005, "d": 0.016}, "isotropic_a_MHz": {"HSE06": -18.0, "DD-PBE0": -17.9, "r²SCAN": -20.0, "PBEsol": -15.9}, "axial_b_MHz": {"HSE06": -1.89, "DD-PBE0": -1.9, "r²SCAN": -2.68, "PBEsol": -2.49}, "principal_values_in_HSE06_MHz": [-21.8, -17.6, -14.7], "axis_of_b_in_HSE06": "0.48 -0.11 0.87", "quadrupole_coupling_eQVzz/h_MHz": {"HSE06": 8.19, "DD-PBE0": 8.22, "r²SCAN": 7.73, "PBEsol": 6.89}, "η_in_HSE06": 1.0}, {"nucleus": "⁶⁷Zn", "count": 1, "place_Å": "4.15 -0.56 -1.15", "from_the_nearest_atom_with_the_most_spin_Å": 1.96, "neighbours": "4 O at 1.95 to 2.00 Å", "spin_on_each_atom": {"HSE06": 0.007, "DD-PBE0": 0.007, "r²SCAN": 0.016, "PBEsol": 0.02}, "spin_in_its_sphere_in_HSE06": {"s": -0.004, "p": -0.006, "d": 0.016}, "isotropic_a_MHz": {"HSE06": -17.8, "DD-PBE0": -17.7, "r²SCAN": -19.2, "PBEsol": -15.3}, "axial_b_MHz": {"HSE06": -1.86, "DD-PBE0": -1.87, "r²SCAN": -2.66, "PBEsol": -2.42}, "principal_values_in_HSE06_MHz": [-21.5, -17.1, -14.8], "axis_of_b_in_HSE06": "0.14 0.44 0.89", "quadrupole_coupling_eQVzz/h_MHz": {"HSE06": 9.23, "DD-PBE0": 9.26, "r²SCAN": 8.92, "PBEsol": 8.06}, "η_in_HSE06": 0.87}, {"nucleus": "¹⁷O", "count": 1, "place_Å": "2.39 2.32 -3.52", "from_the_nearest_atom_with_the_most_spin_Å": 2.59, "neighbours": "2 Ga at 1.89 to 1.91 Å and 1 Zn at 2.00 Å", "spin_on_each_atom": {"HSE06": 0.035, "DD-PBE0": 0.035, "r²SCAN": 0.045, "PBEsol": 0.057}, "spin_in_its_sphere_in_HSE06": {"s": 0.001, "p": 0.032}, "isotropic_a_MHz": {"HSE06": -7.24, "DD-PBE0": -7.19, "r²SCAN": -7.22, "PBEsol": -3.09}, "core's_part_of_a_in_HSE06_MHz": 5.35, "axial_b_MHz": {"HSE06": -6.91, "DD-PBE0": -6.89, "r²SCAN": -8.51, "PBEsol": -9.71}, "principal_values_in_HSE06_MHz": [-21.1, -0.47, -0.18], "axis_of_b_in_HSE06": "0.23 -0.59 0.78", "quadrupole_coupling_eQVzz/h_MHz": {"HSE06": 4.99, "DD-PBE0": 5.0, "r²SCAN": 4.71, "PBEsol": 4.44}, "η_in_HSE06": 0.55}, {"nucleus": "¹⁷O", "count": 1, "place_Å": "4.04 -0.53 -3.53", "from_the_nearest_atom_with_the_most_spin_Å": 2.61, "neighbours": "2 Ga at 1.90 to 1.91 Å and 1 Zn at 1.99 Å", "spin_on_each_atom": {"HSE06": 0.029, "DD-PBE0": 0.029, "r²SCAN": 0.036, "PBEsol": 0.038}, "spin_in_its_sphere_in_HSE06": {"s": 0.001, "p": 0.027}, "isotropic_a_MHz": {"HSE06": -5.74, "DD-PBE0": -5.74, "r²SCAN": -5.11, "PBEsol": -1.29}, "core's_part_of_a_in_HSE06_MHz": 4.41, "axial_b_MHz": {"HSE06": -5.82, "DD-PBE0": -5.78, "r²SCAN": -6.83, "PBEsol": -6.63}, "principal_values_in_HSE06_MHz": [-17.4, 0.21, -0.06], "axis_of_b_in_HSE06": "-0.39 0.49 0.78", "quadrupole_coupling_eQVzz/h_MHz": {"HSE06": 5.03, "DD-PBE0": 5.03, "r²SCAN": 4.78, "PBEsol": 4.64}, "η_in_HSE06": 0.57}, {"nucleus": "¹¹⁵In", "count": 1, "place_Å": "0.81 -2.38 1.80", "from_the_nearest_atom_with_the_most_spin_Å": 4.87, "neighbours": "6 O at 2.13 to 2.22 Å", "spin_on_each_atom": {"HSE06": 0.0, "DD-PBE0": 0.0, "r²SCAN": 0.0, "PBEsol": 0.0}, "isotropic_a_MHz": {"HSE06": -4.25, "DD-PBE0": -4.08, "r²SCAN": -7.31, "PBEsol": -10.2}, "axial_b_MHz": {"HSE06": 0.27, "DD-PBE0": 0.27, "r²SCAN": 0.34, "PBEsol": 0.42}, "principal_values_in_HSE06_MHz": [-4.54, -4.49, -3.71], "axis_of_b_in_HSE06": "0.20 0.80 -0.57", "quadrupole_coupling_eQVzz/h_MHz": {"HSE06": 180, "DD-PBE0": 179, "r²SCAN": 170, "PBEsol": 173}, "η_in_HSE06": 0.45}], "agreement_between_methods": {"about": "Each is against HSE06. The overlap is 1 − Σ|s − s′|/Σ(|s| + |s′|) over all atoms, and is 1 where their spins are the same. The counts and the mean are over the shells above that have a principal value of 5 MHz or more in HSE06, and the mean is of the changes' sizes, in the principal value whose axis lies nearest to that of HSE06's largest. DD-PBE0 has nearly HSE06's share of exact exchange in this host, so their agreement is little test.", "DD-PBE0": {"overlap_of_the_atoms'_spins": 1.0, "shells_with_the_same_sign_of_a": "6 of 6", "same_strongest_shell": true, "mean_change_in_the_largest_principal_value_percent": 0}, "r²SCAN": {"overlap_of_the_atoms'_spins": 0.89, "shells_with_the_same_sign_of_a": "6 of 6", "same_strongest_shell": true, "mean_change_in_the_largest_principal_value_percent": 10}, "PBEsol": {"overlap_of_the_atoms'_spins": 0.68, "shells_with_the_same_sign_of_a": "6 of 6", "same_strongest_shell": true, "mean_change_in_the_largest_principal_value_percent": 14}}, "host_crystal": {"space_group": "P2/m", "primitive_cell_Å": ["6.6346 0.0248 0.0275", "-1.6479 2.8543 0.0000", "1.6985 0.9806 8.6074"], "supercell_matrix": [[-2, -3, 1], [0, 3, -1], [-1, -3, -1]], "nearest_image_Å": 13.2}, "run_times": ["a rough start in PBEsol or PBEsol+U, an HSE06 relaxation, and the couplings in HSE06 and then in the three other methods, in VASP (167 atoms): 8,389 s on 32 vCPUs (Intel Xeon)."]}